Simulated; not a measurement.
{"formula": "La6BiSb3Te2", "space_group": "C2/m", "property": "electric field gradients and quadrupole couplings", "method": {"name": "r²SCAN+rVV10", "program": "dft", "known_error": "In our tests on 74 crystals, 83 quadrupole couplings of various elements lay typically 10% from the measured ones, and within 25% four times in five, though small ones can be far off."}, "notes": ["The gradients are for atoms at rest. Vzz is the tensor's principal value of largest size. A coupling is the size of eQVzz/h, for the isotope's tabulated quadrupole moment Q (Stone, IAEA, INDC(NDS)-0833, 2021, and for Bi arXiv:2503.19488). A site's number counts its element's sites in the structure's order. The gradients are calculated with harder PAW data than usual, which can change the gradients at elements other than Bi by about a tenth.", "Spin–orbit coupling is left out, which can move the gradients at and beside Bi, Sb and Te. In our tests it moved some heavy elements' by next to nothing, and Bi's in Bi₂Se₃ by over half."], "caution": "Some of these results are doubtful; see the notes after them.", "values": {"sites": {"La1": {"Vzz_1e21_V_per_m2": 0.36, "asymmetry": 0.41, "isotope": "139La", "quadrupole_coupling_size_MHz": 1.81, "highest_NQR_line_MHz": 0.38}, "La2": {"Vzz_1e21_V_per_m2": -3.21, "asymmetry": 0.1, "isotope": "139La", "quadrupole_coupling_size_MHz": 16.0, "highest_NQR_line_MHz": 3.42}, "La3": {"Vzz_1e21_V_per_m2": 3.27, "asymmetry": 0.01, "isotope": "139La", "quadrupole_coupling_size_MHz": 16.3, "highest_NQR_line_MHz": 3.49}, "Bi": {"Vzz_1e21_V_per_m2": 3.51, "asymmetry": 0.41, "Vzz_axis": "at 34° to its shortest bond (to La)", "isotope": "209Bi", "quadrupole_coupling_size_MHz": 35.8, "highest_NQR_line_MHz": 5.89}, "Sb1": {"Vzz_1e21_V_per_m2": -1.61, "asymmetry": 0.29, "isotope": "121Sb", "quadrupole_coupling_size_MHz": 21.2, "highest_NQR_line_MHz": 6.25}, "Sb2": {"Vzz_1e21_V_per_m2": 1.0, "asymmetry": 0.93, "isotope": "121Sb", "quadrupole_coupling_size_MHz": 13.1, "highest_NQR_line_MHz": 3.52}, "Te": {"Vzz_1e21_V_per_m2": 1.12, "asymmetry": 0.78}}}, "structure": {"cell": {"a": 20.115, "b": 4.617, "c": 9.22, "beta": 103.33}, "sites": [["La", "4i", 0.1643, 0, 0.588], ["La", "4i", 0.1675, 0, 0.0779], ["La", "4i", 0.4983, 0, 0.2521], ["Bi", "2a", 0, 0, 0], ["Sb", "2c", 0, 0, 0.5], ["Sb", "4i", 0.3327, 0, 0.1674], ["Te", "4i", 0.3326, 0, 0.6655]], "relaxed_in": "r²SCAN+rVV10", "starting_structure": "a calculated one from the Alexandria database"}, "ground_state": {"method": "r²SCAN+rVV10", "program": "dft", "energy_above_hull_meV_per_atom": 2, "magnetic_order": "none"}, "notes_on_the_results": {"notes": ["By Löwdin's projections, Bi's p orbital along the axis of Vzz holds 1.29 electrons, and the two across it 1.29 each on average. These counts move charge from anions to cations, so they compare only between sites with like neighbours, and to about 0.03 electron. In our tests an imbalance of under 0.2 electron followed the gradient poorly.", "At La1, La2, La3, Sb1, Sb2 and Te, a coarser mesh of k-points may change the gradient by up to a quarter, or by 0.04 × 10²¹ V/m² where it is small.", "Where the asymmetry is near 1, Vzz's sign and axis say little."]}, "run_times": {"this_property": ["r²SCAN+rVV10 single point with electric field gradients, 2 runs (12 atoms, 800 eV cutoff): 61 s (240 k-points) and 1.8 min (525 k-points) on 16 vCPUs (AMD EPYC).", "r²SCAN+rVV10 single point (12 atoms, 240 k-points): 31 s on 16 vCPUs (AMD EPYC).", "Together these used 53 vCPU-minutes."]}}